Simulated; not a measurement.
{"material": "amorphous Hf₅₁La₃₇Zr₁₂ oxynitride with 46% N", "nominal_atomic_percent": {"Hf": 20.6, "La": 14.95, "N": 27.42, "O": 32.19, "Zr": 4.85}, "how_its_cells_were_made": "The learned potential PET-MAD-S 1.6 cooled 6 melts of about 100 atoms (starting temperature 4300 to 4500 K) at 94 to 99 K/ps, with its pressure corrected to DFT's, to 45% of their starting temperature, and then to 300 K in a few ps. VASP, in r²SCAN+rVV10 without spin, then relaxed each glass's atoms and volume at 0 K. Springs kept the hot anions from pairing. So fast a quench leaves more disorder than a real glass has, and the composition may really crystallise or unmix.", "cell": "Number 1 of 6. One cell's values scatter about the glass's.", "atoms_in_the_cell": {"Hf": 20, "La": 15, "N": 27, "O": 32, "Zr": 5}, "structure": {"method": "A learned potential's quench, last relaxed in r²SCAN+rVV10 by our DFT code.", "cubic_cell_side_angstrom": 11.399, "positions_angstrom": {"Hf": [[8.76, 0.19, 4.87], [7.69, 2.15, 2.56], [4.53, 0.33, 0.97], [6.95, 9.45, 6.03], [3.69, 4.67, 7.78], [0.72, 7.21, 8.12], [4.87, 6.91, 4.97], [5.95, 6.72, 7.92], [9.25, 0.53, 10.9], [1.18, 0.56, 0.34], [1.41, 0.13, 8.71], [3.09, 3.14, 10.86], [4.43, 6.63, 2.08], [10.93, 9.22, 10.89], [0.4, 0.28, 5.68], [9.95, 10.28, 2.36], [2.72, 2.38, 5.98], [10.02, 9.4, 7.18], [10.28, 8.02, 4.4], [5.46, 0.35, 4.17]], "La": [[7.97, 5.93, 2.51], [6.79, 9.3, 2.1], [4.57, 3.45, 2.64], [6.93, 2.87, 10.1], [5.12, 0.72, 8.32], [7.4, 9.24, 10.05], [3.45, 8.9, 10.46], [6.44, 3.45, 5.96], [3.21, 9.52, 6.53], [9.52, 6.26, 10.22], [0.96, 6.13, 1.24], [2.23, 9.53, 2.92], [1.68, 6.1, 4.89], [10.18, 3.53, 4.57], [0.34, 3.46, 8.79]], "N": [[10.81, 5.65, 8.17], [11.11, 7.68, 6.38], [10.44, 10.21, 4.58], [7.21, 7.47, 0.44], [5.09, 5.16, 0.89], [4.18, 2.74, 7.43], [7.02, 10.32, 4.27], [5.84, 1.32, 2.23], [7.9, 6.66, 8.26], [7.12, 2.24, 7.84], [3.67, 5.57, 3.58], [1.83, 1.78, 10.18], [9.12, 10.02, 0.39], [9.05, 0.61, 2.85], [5.42, 8.2, 6.56], [5.99, 7.27, 3.29], [8.34, 10.67, 6.97], [9.72, 2.33, 9.7], [5.13, 5.45, 6.41], [9.95, 1.47, 5.99], [11.11, 4.72, 11.1], [3.23, 10.57, 8.72], [1.39, 1.48, 7.19], [11.35, 1.93, 1.32], [11.34, 11.17, 10.29], [7.8, 0.18, 9.63], [0.39, 10.36, 7.3]], "O": [[0.35, 10.19, 1.46], [9.2, 3.73, 2.36], [2.55, 4.46, 9.49], [4.29, 2.06, 4.63], [5.37, 5.01, 9.12], [0.62, 4.58, 3.21], [9.65, 6.05, 4.41], [7.2, 1.59, 4.6], [2.14, 10.84, 4.89], [1.13, 2.07, 4.42], [8.61, 8.17, 5.9], [5.16, 11.03, 6.19], [8.17, 1.97, 0.55], [9.01, 8.49, 2.85], [2.78, 10.63, 0.54], [9.94, 8.68, 9.13], [2.11, 4.22, 6.38], [4.75, 1.89, 10.87], [8.7, 4.35, 6.18], [7.95, 4.73, 11.17], [5.37, 7.66, 9.66], [4.49, 10.54, 2.8], [3.17, 8.02, 4.7], [0.59, 7.66, 3.38], [2.96, 7.76, 1.26], [2.85, 1.58, 1.64], [5.52, 10.23, 0.03], [1.16, 8.16, 9.92], [10.66, 7.47, 0.5], [2.48, 6.72, 7.41], [2.39, 4.05, 1.12], [6.77, 3.94, 3.34]], "Zr": [[9.29, 6.18, 6.76], [6.22, 6.0, 10.89], [9.97, 3.3, 0.42], [1.33, 2.79, 2.48], [8.8, 1.25, 7.92]]}}, "density": {"method": "The volume that VASP's r²SCAN+rVV10 gave after the learned potential's quench.", "known_error": "It was 4% from the measured density (root mean square) in 45 oxide glasses and dense films.", "g_per_cm3": 7.85}, "thermal_conductivity": {"method": "Calculated by the harmonic theory of Allen and Feldman, in r²SCAN+rVV10 without spin, by our plane-wave PAW DFT code. That relaxed the cell's atoms again at its volume, to 0.003 eV/Å, and found its force constants by perturbation theory, at 500 eV and Γ. They were interpolated to 4×4×4 wavevectors, with the long-ranged forces of the Born charges. A mode's diffusivity sums its couplings to the others by the heat flux, and we gave that sum's delta function a Gaussian's standard deviation of 0.94 meV, which is four spacings of the lower half of the modes. The modes have Bose–Einstein statistics, and the structure is frozen at every temperature. Anharmonicity, the long free paths of sound waves, any electrons' heat and a film's interfaces are left out.", "known_error": "It usually reads low, and it failed its check on films. For about 55 bulk oxide glasses at room temperature, it gave a median 0.8 of the measured value, and 0.65 to 1.1 for eight in ten. About a quarter of those were measured as diffusivities, which we multiplied by our own heat capacities. For 19 oxide and nitride films the median was 0.8 too, but that range was 0.5 to 1.6, and it predicted the changes between one laboratory's films no better than assuming none. In–Zn and In–Ga–Zn oxides read 0.45 to 0.75, and no oxide of Hf or Zr could be checked. Other temperatures are nearly unchecked, and the cold values can be much lower still, as Si₃N₄'s was at 100 K.", "at_300_k_w_per_m_k": 0.73, "along_x_y_and_z_at_300_k_w_per_m_k": [0.683, 0.751, 0.755], "by_temperature_w_per_m_k": {"100 K": 0.395, "150 K": 0.523, "200 K": 0.617, "250 K": 0.684, "300 K": 0.73, "400 K": 0.787, "500 K": 0.817, "600 K": 0.836}}, "dielectric_response": {"method": "Perturbation theory in r²SCAN+rVV10 by our DFT code, on a shifted 2×2×2 mesh, with the ions' part from the harmonic modes at Γ. One soft mode can dominate that part in a cell.", "known_error": "These weren't themselves checked against measurements. In 356 oxide cells both constants were a median 2% above those of a method in VASP, whose static constant erred by about 25% against measured oxides. That one was 1.6 to 1.8 times too high for five of nine films with much La or Zr, and only 0.4 to 0.6 of the four highest measured constants, those of Nb₂O₅, SrTa₂O₆, LaLuO₃ and a bismuth borate.", "electronic_dielectric_constant": 5.67, "static_dielectric_constant": 25.1, "mean_born_charges_e": {"Hf": 4.5, "La": 4.3, "N": -3.28, "O": -2.74, "Zr": 4.35}}, "run_times": ["r²SCAN+rVV10 relaxation, perturbation theory with a field and Allen–Feldman sums in our DFT code (99 atoms): 871 s on 16 vCPUs (AMD EPYC)."]}